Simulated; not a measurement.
{"formula": "La2AuInTe5", "space_group": "Cmc2_1", "property": "Bader charges", "method": {"name": "r²SCAN+rVV10, with Bader's analysis of the density", "program": "our DFT code", "known_error": "In our tests on over 100 crystals, our DFT code's and VASP's mean charges of an element differed by 0.01 e in the median, and by about 0.3 e at most, in perchlorates, where our DFT code's match a calculation with all the electrons."}, "notes": ["Sites are numbered by element in the order of the structure's list, and are given only where an element's atoms differ by 0.05 e or more.", "A Bader charge is not an oxidation state: in a salt it's usually smaller, and in an alloy it also counts how the atoms share the space.", "Our own script averages the atoms' charges, and gives any maximum of the density on a bond between two like atoms of a non-metal or metalloid to those atoms.", "The values leave out spin–orbit coupling.", "The remaining notes are on the crystal's structure and ground state.", "Without spin–orbit coupling, a narrow gap in r²SCAN+rVV10 of a compound of Sb, Te, Hg or Tl can be too wide as well as too narrow.", "With spin–orbit coupling a gap in r²SCAN+rVV10 is usually too narrow, so it needn't be nearer the real one than the gap without."], "caution": "The crystal's structure or ground state is in some doubt; see the notes after the results.", "structure": {"cell": {"a": 4.493, "b": 19.534, "c": 13.108}, "sites": [["La", "4a", 0, 0.1186, 0], ["La", "4a", 0, 0.126, 0.379], ["Au", "4a", 0, 0.2608, 0.5666], ["In", "4a", 0, 0.4139, 0.2102], ["Te", "4a", 0, 0.0374, 0.6028], ["Te", "4a", 0, 0.3032, 0.3471], ["Te", "4a", 0, 0.3105, 0.0343], ["Te", "4a", 0, 0.3691, 0.6892], ["Te", "4a", 0, 0.4958, 0.3944]], "relaxed_in": "r²SCAN+rVV10", "starting_structure": "a calculated one from the Alexandria database"}, "values": {"mean_charges_e": {"La": 1.74, "Au": -0.45, "In": 0.84, "Te": -0.77}, "charges_of_unlike_sites_e": {"Te1": -0.73, "Te2": -0.82, "Te3": -0.51, "Te4": -0.81, "Te5": -0.99}, "mean_basin_volumes_Å3": {"La": 23.6, "Au": 26.1, "In": 21.7, "Te": 38.5}}, "ground_state": {"method": "r²SCAN+rVV10", "program": "our DFT code", "energy_above_hull_meV_per_atom": 61, "magnetic_order": "none"}, "notes_on_the_results": {"notes": ["The remaining notes are on the crystal's structure and ground state.", "The ground state's band edges weren't searched for again with spin–orbit coupling, so its gap with that may be too wide."]}, "run_times": {"this_property": ["Our DFT code, r²SCAN+rVV10 single point with Bader charges (18 atoms, 80 k-points): 40 s on 16 vCPUs (AMD EPYC)."]}}